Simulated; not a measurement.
{"formula": "Mn2Ga2Ge", "space_group": "C2/m", "property": "magnetic ground state among collinear orders", "method": {"name": "r²SCAN", "program": "dft", "known_error": "On metals of V to Ni other than oxides and halides in our tests, it told rightly whether a magnet has a net moment or is an antiferromagnet in 82 of 96, made strong magnets' net moments 14% too large on average, and gave moments to 13 of 22 that have no magnetic order. Its competing phases and elements may have used one too. Put on one zero, their energies agreed within 0.13 meV per atom in nine of ten, but about one magnetic run in fifty ended in another state."}, "notes": ["The moments are spins alone, and a site's is that within a sphere whose radius is about 0.4 of its atom's shortest bond.", "r²SCAN can give a metal moments that are too large, or that the real one lacks, and can choose the wrong order.", "r²SCAN's large moments on Mn made several metals' volumes over 5% too large in our tests."], "caution": "Some of these results are doubtful; see the notes after them.", "values": {"magnetic_order": "antiferromagnetic", "kind_of_order_is_decided_in_this_method": true, "net_moment_μB_per_formula_unit": 0.0, "site_moments_μB": {"Mn": [3.06, -3.06]}, "list_of_orders": [{"order": "parallel spins", "energy_meV_per_magnetic_atom": 0}, {"order": "spins opposed in none of the Mn–Mn pairs at 2.67 Å and all at 4.58 Å", "energy_meV_per_magnetic_atom": 11.3}, {"order": "the ground state's order (spins opposed in 1/3 of the Mn–Mn pairs at 2.67 Å and 2/3 at 4.58 Å)", "energy_meV_per_magnetic_atom": 27}, {"order": "spins opposed in 1/6 of the Mn–Mn pairs at 2.67 Å and 5/6 at 4.58 Å", "energy_meV_per_magnetic_atom": 34}, {"order": "spins opposed in all of the Mn–Mn pairs at 2.67 Å and all at 4.58 Å", "energy_meV_per_magnetic_atom": 166}]}, "structure": {"cell": {"a": 7.674, "b": 4.015, "c": 5.104, "beta": 93.61}, "sites": [["Mn", "4i", 0.3342, 0, 0.1249], ["Ga", "4i", 0.3397, 0, 0.624], ["Ge", "2a", 0, 0, 0]], "relaxed_in": "r²SCAN", "starting_structure": "a calculated one from the Alexandria database"}, "ground_state": {"method": "r²SCAN", "program": "dft", "energy_above_hull_meV_per_atom": 97}, "notes_on_the_results": {"notes": ["By their coarse meshes of k-points, the list's energies can be several meV off.", "The crystal's relaxation began in space group P-3m1 with 5 atoms in the primitive cell, and didn't keep that symmetry.", "Spins are parallel out to 2.67 Å, and opposed in all of the Mn–Mn pairs at 2.92 Å and in none at 4.02 Å.", "This is the lowest state found from 15 collinear starts. The list's distances and energies, per Mn, are from rougher runs with fewer k-points, on the structure relaxed from parallel spins. With the two compared states relaxed and with the full k-points, this state lies 32 meV per Mn below parallel spins. The list leaves out further states, from +41 up.", "This order ends lower than in the list, after a relaxation that strains the crystal by up to 7.8% and shifts atoms by up to 0.06 Å."]}}